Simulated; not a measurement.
{"formula": "Cu3Nb2O8", "space_group": "P-1", "property": "lattice thermal conductivity", "of": {"temperature_K": 600}, "method": {"name": "the phonons' Boltzmann equation with three-phonon, four-phonon and isotope scattering but none by spins, and wave-like tunnelling between branches, on forces from r²SCAN", "program": "The DFT code, phono3py 4.13 and FourPhonon 1.3, with our own scripts for the force constants", "known_error": "In our test of r²SCAN near 300 K on 7 crystals with such strongly damped phonons, it was typically a factor of 1.4 from the measured value, and mostly too low. None of those was a metal or a magnet, or held hydrogen."}, "notes": ["The crystal is taken as perfectly ordered, and any mixing of its elements on one kind of site, as in a solid solution, would usually lower the conductivity, and greatly if their masses differ widely.", "The conductivity is a mean over directions, for the perfect lattice as it is at 0 K, whether or not that survives to this temperature.", "The force constants were fitted to the forces in 70 randomly displaced supercells, with Born charges found by perturbation theory with PBEsol+U, on the crystal as relaxed in that, with a U of 7 eV on Cu.", "The forces are those of the antiferromagnetic state that was calculated, at 0 K. Heat that the spins carry is left out, and so is their scattering of phonons. That scattering would lower the lattice's part, above all where the spins are disordered. In our test at 300 K, MnF₂, MnO and MnTe, and NiO and Fe₂O₃ with a U, came out at 0.7 to 1.4 times their measured conductivities, but Cr₂O₃ at 3.4 times.", "The strongest bonds set the cubic forces' share, which says little of a loosely held atom.", "The carriers' medians are weighted by the heat that each mode carries, and that of the free path needn't be the product of the other two. These medians follow whichever modes still carry the heat, so more scattering can raise them.", "The carriers' speed along a direction is only its part that way, and the figures that name no direction are of the mean.", "Branches are counted from the lowest at each wavevector.", "The phonons' mesh has 567 wavevectors, and a listed mode's share of the heat is that of all its equivalent wavevectors together. The modes nearest Γ also stand for the longer waves that the mesh misses, so their shares, and those of the lowest frequencies, depend on the mesh. The four-phonon rates are sampled at random, so the lifetime and share of a mode that is scattered mostly that way can be far off.", "Tunnelling between branches is in the conductivity, and is left out of the shares of the heat and of the medians.", "An element's sites are numbered in the order in which the structure lists them.", "The heat capacity and the diffusivity too are the vibrations' alone.", "Wavevectors q are in the reciprocal axes of the conventional cell.", "The remaining notes are on the crystal's structure and ground state.", "A crystal with this formula and space group has been made, but this one began from another, predicted structure, and needn't have the same arrangement of atoms.", "r²SCAN can choose the wrong magnetic order, or give one to a crystal that really has none."], "caution": "Some of these results are doubtful; see the notes after them.", "structure": {"cell": {"a": 5.714, "b": 5.289, "c": 6.477, "alpha": 79.1, "beta": 95.11, "gamma": 65.28}, "sites": [["Cu", "1a", 0, 0, 0], ["Cu", "2i", 0.2697, 0.154, 0.3383], ["Nb", "2i", 0.3623, 0.367, 0.8364], ["O", "2i", 0.0984, 0.6996, 0.6807], ["O", "2i", 0.2457, 0.1456, 0.0383], ["O", "2i", 0.314, 0.6083, 0.1068], ["O", "2i", 0.3866, 0.1655, 0.6195]], "relaxed_in": "r²SCAN", "starting_structure": "a calculated one from the Open Quantum Materials Database"}, "values": {"conductivity_W_per_m_K": 2.0, "conductivity_by_axis_W_per_m_K": {"a": 2.1, "b": 1.7, "c": 2.1}, "principal_conductivities_W_per_m_K": [1.1, 2.1, 2.7], "isotopically_pure_conductivity_W_per_m_K": 2.0, "conductivity_in_100_nm_grains_W_per_m_K": 1.8, "conductivity_by_axis_within_one_100_nm_grain_W_per_m_K": {"a": 2.0, "b": 1.5, "c": 2.0}, "frequency_below_which_heat_is_carried_in_100_nm_grains_cm-1": {"50%": 65, "90%": 311}, "percent_of_heat_by_the_lowest_three_branches_in_100_nm_grains": 60, "lattice_thermal_diffusivity_mm2_per_s": 0.68, "isochoric_heat_capacity_MJ_per_m3_K": 2.9, "heat_carriers": {"median_free_path_nm": 4.6, "median_speed_km_per_s": 2.6, "median_lifetime_ps": 1.7, "percent_of_heat_capacity_that_carries_half_the_heat": 1.7}, "heat_carriers_along_the_best_direction": {"median_speed_km_per_s": 2.1, "median_lifetime_ps": 1.7, "percent_of_heat_capacity_that_carries_half_the_heat": 1.1}, "heat_carriers_along_the_worst_direction": {"median_speed_km_per_s": 1.4, "median_lifetime_ps": 1.8, "percent_of_heat_capacity_that_carries_half_the_heat": 1.1}, "frequency_below_which_heat_is_carried_cm-1": {"50%": 58, "90%": 292}, "percent_of_heat_by_frequency_cm-1": {"0 to 100": 69, "100 to 200": 14, "200 to 300": 7, "300 to 400": 2, "400 to 500": 1, "500 to 600": 0, "600 to 700": 3, "over 700": 3}, "percent_of_heat_by_branch": {"1": 23, "2": 25, "3": 17, "4": 4, "5": 3, "6": 2, "7 to 39": 26}, "modes_that_carry_the_most_heat": [{"branch": 2, "at": "q = (1/9, 1/9, 0)", "equivalent_wavevectors": 2, "frequency_cm-1": 20, "speed_km_per_s": 3.9, "lifetime_ps": 15, "percent_of_heat": 2.7}, {"branch": 2, "at": "q = (1/9, 0, 0)", "equivalent_wavevectors": 2, "frequency_cm-1": 23, "speed_km_per_s": 3.1, "lifetime_ps": 20, "percent_of_heat": 2.1}, {"branch": 2, "at": "q = (0, 1/9, 0)", "equivalent_wavevectors": 2, "frequency_cm-1": 28, "speed_km_per_s": 3.7, "lifetime_ps": 12, "percent_of_heat": 1.8}, {"branch": 3, "at": "q = (1/9, 0, 0)", "equivalent_wavevectors": 2, "frequency_cm-1": 48, "speed_km_per_s": 6.4, "lifetime_ps": 3.7, "percent_of_heat": 1.7}, {"branch": 3, "at": "q = (1/9, 1/9, 0)", "equivalent_wavevectors": 2, "frequency_cm-1": 41, "speed_km_per_s": 4.8, "lifetime_ps": 5.4, "percent_of_heat": 1.5}, {"branch": 2, "at": "q = (0, 1/9, 1/7)", "equivalent_wavevectors": 2, "frequency_cm-1": 29, "speed_km_per_s": 3.1, "lifetime_ps": 13, "percent_of_heat": 1.4}, {"branch": 3, "at": "q = (1/9, 0, −1/7)", "equivalent_wavevectors": 2, "frequency_cm-1": 45, "speed_km_per_s": 5.1, "lifetime_ps": 4.7, "percent_of_heat": 1.4}, {"branch": 3, "at": "q = (0, 1/9, 0)", "equivalent_wavevectors": 2, "frequency_cm-1": 30, "speed_km_per_s": 5.2, "lifetime_ps": 3.8, "percent_of_heat": 1.2}], "heat_capacity_weighted_anharmonic_linewidth_percent_of_frequency": 7.5, "cubic_forces_at_classical_thermal_displacements_percent_of_harmonic": 23, "four_phonon_percent_of_heat_carrying_phonons_scattering": 27, "tunnelling_percent_of_conductivity": 32}, "ground_state": {"method": "r²SCAN", "program": "dft", "energy_above_hull_meV_per_atom": 89, "magnetic_order": "antiferromagnetic"}, "notes_on_the_results": {"notes": ["The direction of the lowest principal value lies 41° from b.", "The conductivity would be 28% higher without four-phonon scattering, and 1% lower in the relaxation-time approximation.", "Our own correction for the longest sound waves, which phono3py's mesh samples poorly, gives 7% of the conductivity.", "The grains' walls are taken to scatter every phonon. The conductivity in grains includes 0.64 W/(m K) of tunnelling, which was calculated again with the walls' scattering added to the modes' widths. The values by axis within one grain include tunnelling.", "Tunnelling isn't calculated again for the mean values without four-phonon scattering and with one isotope of each element, but is held at 0.63 W/(m K).", "By the fitted force constants, the lowest optical mode at Γ is 61 cm⁻¹, with 65% of its kinetic energy on Cu (47% on Cu2 and 18% on Cu1) and 27% on O (12% on O3); and the lowest mode of the waves that double the cell, at q = (1/2, 1/2, 0), is 18 cm⁻¹, with 53% of its kinetic energy on Cu (53% on Cu2), 25% on O (13% on O4) and 23% on Nb. Under 40 cm⁻¹ the fit can be off by tens of cm⁻¹, and can hide a weak instability. A mode can be low because its atoms are heavy, so these shares needn't show which atom is held most loosely.", "At 600 K its phonons are strongly damped. Heat then also shifts their frequencies, which is left out, and can change the value by a third or more.", "A separate calculation of its harmonic spectrum, by frozen waves, found no imaginary mode at its own wavevectors.", "The remaining notes are on the crystal's structure and ground state.", "The crystal's relaxation moved far from the starting structure.", "Another structure of this formula, one from the Materials Project in space group P-1 too but with its atoms arranged differently, lies 60 meV per atom below the crystal.", "Without a U, the gap in r²SCAN of a compound with moments on an open d shell can be several times too narrow."]}, "run_times": {"this_property": ["Drawing of randomly displaced supercells: 3 s on 4 vCPUs (AMD EPYC).", "r²SCAN single point, 74 runs (spin-polarised): from 33 s (78 atoms, 6 k-points) to 3.0 min (130 atoms, 12 k-points) on 16 vCPUs (AMD EPYC), summing to 89 min.", "PBEsol+U single point, 3 runs (26 atoms, spin-polarised): from 10 s (36 k-points) to 34 s (128 k-points) on 16 vCPUs (AMD EPYC), summing to 54 s.", "PBEsol+U search for the lowest filling of the orbitals (26 atoms, 8 k-points, spin-polarised, light settings): 35 s on 4 vCPUs (AMD EPYC).", "PBEsol+U relaxation, 2 runs (26 atoms, 36 k-points, spin-polarised): 13 s (2 steps) and 41 s (13 steps) on 16 vCPUs (AMD EPYC).", "PBEsol+U single point with band energies, 3 runs (26 atoms, 128 k-points, spin-polarised): from 30 s (bands at 30 k-points) to 48 s (bands at 101 k-points) on 16 vCPUs (AMD EPYC), summing to 1.9 min.", "PBEsol+U DFPT permittivity and Born charges with their ground state (26 atoms, 48 k-points, 64-point k-mesh for the field's response in a reduced basis, spin-polarised): 8.9 min on 16 vCPUs (AMD EPYC).", "phono3py and FourPhonon, phonon Boltzmann transport with three-phonon scattering and randomly sampled four-phonon processes, after a fit of force constants to given forces (13 atoms, 567 three-phonon q-points): 6.1 min on 16 vCPUs (AMD EPYC).", "Together these used 29 vCPU-hours."]}}